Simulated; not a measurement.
{"formula": "Sr4Zn3F14", "space_group": "P-62m", "property": "surface energy and band edges", "of": {"face": "(1 1 -2 1)", "terminations": ["2 F, with 2 F at 0.34 Å and Sr at 0.42 Å beneath it as cut", "Zn, with F at 0.15 Å beneath it as cut"]}, "method": {"name": "r²SCAN on a slab", "program": "dft"}, "notes": ["Those differ slightly, which adds to the error of any difference between the runs, and can by itself fail a check.", "The slab's two sides differ, so its energy and stress are their means, and any pair of numbers is in the order of the terminations.", "The slab is bare and stoichiometric. A learned potential (PET-OMat) chose its cut.", "The remaining notes are on the crystal's structure and ground state.", "The gap of a halide in r²SCAN is typically 25 to 35% too narrow, by our tests."], "caution": "Some of these results are doubtful; see the notes after them.", "values": {"mean_surface_energy_J_per_m2": null, "ionisation_energy_eV": null, "electron_affinity_eV": null}, "structure": {"cell": {"a": 6.763, "c": 7.115}, "sites": [["Sr", "2c", "1/3", "2/3", 0], ["Sr", "2e", 0, 0, 0.2382], ["Zn", "3g", 0.4582, 0, 0.5], ["F", "2d", "1/3", "2/3", 0.5], ["F", "3f", 0.7333, 0, 0], ["F", "3g", 0.7586, 0, 0.5], ["F", "6i", 0.3903, 0, 0.2325]], "relaxed_in": "r²SCAN", "starting_structure": "a measured one from the Crystallography Open Database", "slab": {"atoms": 126, "thickness_A": 18.3, "surface_cell": {"a": 9.82, "b": 9.82, "gamma": 106.7}}}, "ground_state": {"method": "r²SCAN", "program": "dft", "energy_above_hull_meV_per_atom": 6, "magnetic_order": "none"}, "notes_on_the_results": {"notes": ["As cut, the slab has an electric field inside, from a polar cut or from charge that passes between its sides, and it wasn't relaxed. Another termination of this face needn't have one. Such a field tilts a slab's levels, and makes its energy depend on its thickness. So its figures are unreliable, and none is given as a value.", "The cut breaks 16.3 Sr–F (2.48 to 2.66 Å) and 3.3 Zn–F (1.96 to 1.97 Å) bonds per nm², besides 4.3 Zn–F (2.69 Å) contacts, for the two new faces together.", "The remaining notes are on the crystal's structure and ground state.", "The crystal's relaxation began in space group Cm with 21 atoms in the primitive cell, and ended within 0.03 Å of the higher symmetry of space group P-62m."], "on_the_method": {"known_error": "None applies, since it gives no value."}}, "run_times": {"this_property": ["The learned potential PET-OMat, first guess at the structure, which DFT may not use (21 atoms): 11 s on 4 vCPUs (Intel Xeon).", "The learned potential PET-OMat, screening and relaxations of candidate slabs, 4 runs (at most 128 atoms): from 45 s (1 face) to 8.3 min (13 faces) on 16 vCPUs, summing to 12 min.", "r²SCAN single point, 16 runs: from 15 s (21 atoms, 72 k-points) to 8.9 min (126 atoms, 36 k-points, cell with vacuum) on 16 vCPUs (AMD EPYC), summing to 29 min.", "r²SCAN single point, 5 runs: from 22 s (21 atoms, 36 k-points) to 37 s (42 atoms, 4 k-points, cell with vacuum) on 4 vCPUs (AMD EPYC), summing to 2.4 min.", "r²SCAN relaxation in a fixed cell, 6 runs (cell with vacuum): from 51 s (42 atoms, 9 k-points, 9 steps) to 3.1 min (126 atoms, 6 k-points, 8 steps) on 16 vCPUs (AMD EPYC), summing to 9.0 min.", "r²SCAN single point with band energies, 3 runs (cell with vacuum): from 76 s (63 atoms, 9 k-points, bands at 20 k-points) to 3.9 min (126 atoms, 6 k-points, bands at 14 k-points) on 16 vCPUs (AMD EPYC), summing to 6.9 min.", "r²SCAN single point with band energies (21 atoms, 3×3×3 k-mesh, bands at 1 k-point): 18 s on 4 vCPUs (AMD EPYC).", "HSE06 single point with band energies (21 atoms, 3×3×3 k-mesh, bands at 4 k-points): 50 s on 16 vCPUs (AMD EPYC).", "HSE06 single point, 3 runs (4 k-points, cell with vacuum): from 12 min (42 atoms) to 99 min (84 atoms) on 16 vCPUs (AMD EPYC), summing to 2.1 h.", "r²SCAN single point, 2 runs (63 atoms, cell with vacuum): 70 s (9 k-points) and 4.8 min (64 k-points) on 16 vCPUs (AMD EPYC).", "Together these used 51 vCPU-hours.", "These runs were for 6 cuts of its faces together."]}}